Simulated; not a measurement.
{"material": "amorphous SiO₂/largely crystalline HfO₂ with an oxide layer of 75% P and 25% Nb", "family": "dipole layers between amorphous silica and largely crystalline hafnia", "design": {"dopant": "Nb", "codopant": "P", "share": 75}, "added_cations_1e14_per_cm2": {"Nb": 1.81, "P": 5.44}, "method": "Learned potentials made this structure. NEP89 quenched the two films, and PET-MAD relaxed them, and then, with every mass set to 25 u, melted the middle of the stack at 5000 K, held it at 3200 K for 4.5 ps, cooled it to 1400 K in 9 ps and then to 100 K, and relaxed it. r²SCAN at 500 eV (PAW, Γ point, dipole correction) then relaxed it for up to 12 steps, towards 0.12 eV/Å. Atoms tagged 0 stayed where the potentials put them, and those tagged 2 moved as one body. The undoped stacks' and crystalline oxides' values were calculated beforehand in the DFT code, with the same PAW files. A threshold shift is the vacuum step of a blank, which is the same stack with a layer of HfO₂, less this stack's. Each film's order is measured by the strongest Bragg peak of its outermost 12 cations, which is 1 in a perfect crystal. With only that many atoms, even a glass has a sizeable peak by chance. They are mostly atoms that are held during the melt, so either film can be less ordered nearer the layer. A cell counts only if a chain of bonds to oxygen joins the silica to the hafnia. By our own rule, a bond is within 1.25 times the sum of two covalent radii, or 3.1 Å for Ag, Cd, Hg, Tl, Pb, Bi and Po. This test wasn't applied to the blank's cells, or to those of the check against measurements. In trials with P alone, no chain of bonds joined the silica to the hafnia in 3 of 16 cells. The shift of such a cell is that of two separate faces with the oxide between them, and not of a bonded gate stack.", "check_against_measurements": "This method missed its check: for six elements, differences between mean shifts were 0.32 V off, where 0.25 was allowed and predicting no change gives 0.44. That supports a large change's direction, and not its size. The other quantities are unchecked. No measured shift was compared for Nb. No measured shift was compared for P.", "limits": "There is no silicon channel, gate metal or fixed charge, and the layer was put at the interface by hand. The potentials have no explicit long-range electrostatics. PET-MAD's energies favour large dipoles more than r²SCAN's do, so it probably exaggerates differences between layers. The slab's free faces can set its gap. The melt's height is fixed by an assumed volume for each oxide, which the added thickness mostly repeats.", "zero_of_the_shifts": "The blank only adds HfO₂ to HfO₂, which should shift nothing, yet its vacuum step lies 0.26 ± 0.05 V from that of the stack with no layer, for an unknown cause. So the zero of these shifts is unsure by about that much, and those from the blank were mostly more negative than the measured ones.", "threshold_shift_of_all_cells_V": {"mean": -0.595, "standard_error": 0.086, "cells": 114, "mean_from_the_stack_with_no_layer": -0.318}, "r2SCAN": {"vacuum_step_hafnia_less_silica_eV": -2.009, "slab_gap_eV": 2.812, "highest_filled_state_shares": {"O": 0.96, "Si": 0.0, "Hf": 0.01, "Nb": 0.0, "P": 0.03}, "lowest_empty_state_shares": {"O": 0.33, "Si": 0.01, "Hf": 0.01, "Nb": 0.64, "P": 0.02}, "threshold_shift_V": 1.058, "largest_force_left_eV_per_angstrom": 0.106, "dopants": {"Nb": {"effective_coordination_number": 4.5, "oxygen_bond_angstrom": 1.914, "share_of_its_oxygens_on_Si": 0.09, "share_of_its_oxygens_on_Hf": 0.55}, "P": {"effective_coordination_number": 3.83, "oxygen_bond_angstrom": 1.536, "share_of_its_oxygens_on_Si": 0.05, "share_of_its_oxygens_on_Hf": 0.52}}, "strongest_Bragg_peak_of_the_outermost": {"Hf": 1.0, "Si": 0.57}, "fewest_bonds_to_cut_to_part_the_films": 2, "Si_O_Si_bridges": 47, "oxygens_on_one_Si": 2, "O_O_bonds": 0}, "structure_from_the_learned_potentials": {"cell_angstrom": [10.5, 10.5, 30.0], "elements": "O O O O Si O O Si O O O Si O O Si O O Si O O O O O O O O O O Si O Si O Si O O Si O Si O O O O Si O Si O O Si O O Si Si Si O O Si O O O O O Si Si O Si Si O Si Si Si O O O O O O O O O O Hf Hf Hf Hf Hf O Hf O O Hf Hf O O O O O O O O Hf O O O Hf Hf O Hf O O Hf Hf O Hf O O Hf O O O O O O Hf O O Hf Hf Hf O O Hf Hf Hf O Hf O O O O O O O O O O Nb O P P P O P O O O Nb O O O P O O O O O O O O O P O O", "tags": "0100001010110000100011001011011001110111011010101010100011111110001101102121212122212111221212222211221212211112222121111221121121112222111112211111111111111111111111111111", "positions_angstrom": [[1.927, 1.31, 7.554], [8.181, 9.48, 9.938], [3.949, 4.829, 5.783], [0.362, 1.265, 5.433], [1.901, 1.433, 5.921], [4.692, 8.739, 5.299], [6.583, 6.194, 12.27], [2.369, 4.428, 5.913], [1.33, 1.473, 11.904], [0.579, 6.617, 7.357], [0.537, 6.598, 11.645], [5.094, 5.592, 12.554], [9.398, 4.539, 7.134], [5.057, 4.369, 7.984], [8.849, 8.543, 5.979], [2.846, 0.21, 5.407], [0.785, 9.206, 11.901], [0.757, 1.27, 8.671], [10.086, 7.746, 5.258], [2.122, 8.178, 5.778], [9.371, 0.526, 11.628], [8.804, 5.13, 11.443], [7.41, 8.107, 5.346], [7.438, 3.297, 8.359], [5.382, 2.717, 9.983], [5.612, 6.641, 6.592], [4.859, 7.893, 9.43], [2.435, 7.941, 10.338], [5.364, 5.053, 6.553], [0.608, 4.005, 11.766], [4.436, 2.848, 11.292], [6.166, 9.104, 7.417], [8.04, 3.655, 6.882], [2.959, 3.321, 10.888], [0.05, 5.189, 9.457], [8.849, 8.196, 9.186], [9.86, 1.13, 7.866], [0.456, 0.211, 11.408], [4.354, 1.315, 11.812], [0.806, 2.62, 9.559], [2.357, 2.89, 5.36], [6.672, 0.309, 11.593], [7.487, 5.895, 10.936], [6.804, 4.389, 6.072], [1.434, 2.84, 11.047], [1.598, 4.3, 7.368], [4.47, 9.157, 11.672], [5.981, 8.136, 6.109], [8.035, 8.942, 12.672], [1.528, 5.65, 5.158], [5.139, 0.058, 11.152], [9.491, 1.085, 6.279], [6.101, 3.826, 9.086], [8.904, 10.156, 5.827], [3.611, 9.394, 7.605], [0.962, 7.053, 5.84], [5.016, 3.987, 12.295], [10.386, 8.085, 9.64], [7.979, 7.01, 9.872], [0.828, 0.108, 9.788], [6.47, 5.022, 10.065], [8.087, 10.07, 11.456], [3.973, 7.857, 10.8], [8.875, 8.168, 7.553], [4.966, 9.235, 8.496], [0.256, 5.11, 7.872], [4.107, 6.481, 11.634], [10.37, 5.244, 11.076], [3.306, 9.262, 6.005], [0.917, 7.961, 10.872], [5.09, 10.481, 9.516], [8.444, 2.309, 6.059], [2.64, 6.644, 24.78], [9.135, 2.806, 20.839], [2.636, 1.395, 24.783], [6.122, 0.953, 16.622], [6.137, 9.084, 24.838], [5.179, 7.26, 18.976], [4.385, 1.434, 22.828], [6.006, 0.298, 21.209], [9.638, 5.273, 23.308], [4.388, 2.687, 24.412], [0.889, 7.936, 24.41], [8.165, 0.169, 16.947], [7.886, 7.937, 24.41], [9.539, 0.282, 21.252], [1.377, 7.268, 20.762], [2.45, 2.641, 20.793], [7.887, 1.437, 22.828], [0.888, 2.686, 24.411], [0.445, 1.749, 20.647], [2.638, 9.084, 24.842], [8.483, 6.317, 16.483], [0.889, 4.158, 23.022], [0.884, 1.435, 22.826], [2.638, 3.836, 24.84], [9.636, 6.641, 24.78], [7.885, 6.686, 22.825], [8.719, 2.076, 16.271], [2.627, 0.152, 18.466], [6.136, 6.643, 24.78], [9.638, 3.832, 24.834], [10.08, 8.095, 20.619], [2.64, 0.023, 23.313], [6.896, 6.997, 17.535], [6.137, 1.394, 24.783], [6.138, 5.273, 23.309], [6.846, 0.419, 18.86], [4.762, 1.854, 18.655], [8.305, 7.316, 20.865], [4.49, 2.155, 20.73], [7.887, 9.41, 23.022], [6.138, 0.023, 23.313], [9.638, 9.081, 24.834], [6.138, 3.835, 24.837], [4.991, 9.148, 20.167], [4.386, 6.684, 22.823], [7.481, 8.809, 17.524], [3.298, 8.061, 20.651], [1.083, 0.272, 19.531], [2.704, 1.58, 17.037], [4.387, 4.157, 23.023], [4.387, 7.935, 24.41], [7.783, 6.314, 19.203], [3.592, 0.269, 20.335], [7.888, 2.687, 24.411], [7.856, 1.195, 20.583], [7.856, 4.322, 20.301], [4.388, 9.408, 23.024], [4.224, 4.302, 19.788], [2.174, 4.319, 19.486], [4.561, 6.148, 20.551], [9.639, 0.022, 23.311], [0.892, 9.409, 23.024], [2.638, 5.272, 23.31], [7.887, 4.159, 23.021], [6.503, 8.24, 20.987], [0.773, 2.862, 16.258], [6.483, 2.79, 20.697], [9.316, 5.491, 21.196], [2.128, 8.802, 17.719], [9.638, 1.39, 24.783], [0.887, 6.684, 22.826], [10.174, 4.859, 17.471], [5.287, 5.604, 16.721], [9.542, 2.925, 17.633], [10.085, 10.01, 16.483], [1.595, 7.864, 16.65], [0.046, 9.621, 15.068], [7.974, 8.834, 14.257], [9.541, 8.484, 14.563], [9.961, 5.92, 16.395], [0.091, 5.707, 15.092], [0.391, 0.174, 14.129], [0.632, 3.052, 19.063], [3.811, 5.316, 15.793], [6.29, 5.42, 21.227], [7.042, 7.796, 14.733], [4.493, 5.707, 14.101], [5.591, 0.744, 18.002], [1.366, 8.678, 15.338], [9.145, 1.257, 18.664], [3.137, 3.465, 15.293], [2.664, 6.812, 16.287], [1.464, 6.158, 19.198], [0.261, 7.245, 17.095], [2.694, 4.143, 17.447], [7.823, 10.206, 14.916], [4.701, 9.94, 18.15], [2.244, 2.949, 16.479], [2.588, 5.531, 21.261], [8.028, 3.718, 18.43]]}, "structure_after_r2SCAN": {"cell_angstrom": [10.5, 10.5, 30.0], "elements": "O O O O Si O O Si O O O Si O O Si O O Si O O O O O O O O O O Si O Si O Si O O Si O Si O O O O Si O Si O O Si O O Si Si Si O O Si O O O O O Si Si O Si Si O Si Si Si O O O O O O O O O O Hf Hf Hf Hf Hf O Hf O O Hf Hf O O O O O O O O Hf O O O Hf Hf O Hf O O Hf Hf O Hf O O Hf O O O O O O Hf O O Hf Hf Hf O O Hf Hf Hf O Hf O O O O O O O O O O Nb O P P P O P O O O Nb O O O P O O O O O O O O O P O O", "tags": "0100001010110000100011001011011001110111011010101010100011111110001101102121212122212111221212222211221212211112222121111221121121112222111112211111111111111111111111111111", "positions_angstrom": [[1.927, 1.31, 7.554], [8.25, 9.419, 9.984], [3.949, 4.829, 5.783], [0.362, 1.265, 5.433], [1.901, 1.433, 5.921], [4.692, 8.739, 5.299], [6.696, 6.258, 12.182], [2.369, 4.428, 5.913], [1.437, 1.457, 11.83], [0.579, 6.617, 7.357], [0.552, 6.585, 11.626], [5.233, 5.592, 12.428], [9.398, 4.539, 7.134], [5.057, 4.369, 7.984], [8.849, 8.543, 5.979], [2.846, 0.21, 5.407], [0.832, 9.175, 11.852], [0.757, 1.27, 8.671], [10.086, 7.746, 5.258], [2.122, 8.178, 5.778], [9.431, 0.509, 11.664], [8.855, 5.066, 11.412], [7.41, 8.107, 5.346], [7.438, 3.297, 8.359], [5.423, 2.686, 9.967], [5.612, 6.641, 6.592], [4.893, 7.881, 9.403], [2.476, 7.893, 10.308], [5.364, 5.053, 6.553], [0.685, 3.987, 11.765], [4.509, 2.824, 11.293], [6.166, 9.104, 7.417], [8.04, 3.655, 6.882], [3.038, 3.312, 10.882], [0.091, 5.172, 9.456], [8.913, 8.173, 9.17], [9.86, 1.13, 7.866], [0.521, 0.2, 11.412], [4.457, 1.299, 11.842], [0.845, 2.627, 9.545], [2.357, 2.89, 5.36], [6.726, 0.171, 11.658], [7.574, 5.859, 10.865], [6.804, 4.389, 6.072], [1.509, 2.839, 11.015], [1.598, 4.3, 7.368], [4.487, 9.111, 11.669], [5.981, 8.136, 6.109], [8.236, 8.879, 12.721], [1.528, 5.65, 5.158], [5.188, 0.008, 11.178], [9.491, 1.085, 6.279], [6.103, 3.816, 9.074], [8.904, 10.156, 5.827], [3.611, 9.394, 7.605], [0.962, 7.053, 5.84], [5.127, 3.982, 12.26], [10.453, 8.064, 9.591], [8.068, 6.943, 9.79], [0.82, 0.1, 9.775], [6.491, 5.009, 10.054], [8.175, 10.017, 11.489], [4.01, 7.822, 10.766], [8.875, 8.168, 7.553], [4.966, 9.235, 8.496], [0.256, 5.11, 7.872], [4.176, 6.42, 11.541], [10.424, 5.209, 11.069], [3.306, 9.262, 6.005], [0.961, 7.928, 10.834], [5.121, 10.462, 9.542], [8.444, 2.309, 6.059], [3.402, 6.933, 24.525], [9.883, 3.088, 20.576], [3.398, 1.684, 24.528], [6.744, 1.232, 16.365], [6.9, 9.373, 24.584], [5.902, 7.549, 18.701], [5.147, 1.723, 22.574], [6.787, 0.55, 20.961], [10.4, 5.562, 23.054], [5.15, 2.976, 24.158], [1.651, 8.225, 24.156], [8.808, 0.426, 16.782], [8.649, 8.226, 24.155], [10.27, 0.565, 21.015], [2.102, 7.547, 20.506], [3.196, 2.93, 20.59], [8.649, 1.726, 22.573], [1.65, 2.975, 24.156], [1.182, 2.009, 20.422], [3.401, 9.374, 24.587], [9.167, 6.43, 16.285], [1.652, 4.447, 22.768], [1.646, 1.725, 22.572], [3.4, 4.125, 24.585], [10.399, 6.93, 24.526], [8.647, 6.976, 22.571], [9.399, 2.278, 16.067], [3.336, 0.342, 18.278], [6.898, 6.932, 24.526], [10.4, 4.121, 24.579], [10.804, 8.36, 20.361], [3.402, 0.312, 23.059], [7.572, 7.271, 17.224], [6.9, 1.683, 24.528], [6.9, 5.562, 23.055], [7.533, 0.801, 18.589], [5.419, 2.156, 18.414], [9.025, 7.567, 20.571], [5.222, 2.445, 20.499], [8.65, 9.699, 22.768], [6.9, 0.312, 23.058], [10.401, 9.37, 24.579], [6.901, 4.124, 24.582], [5.738, 9.426, 19.943], [5.148, 6.973, 22.569], [8.203, 9.06, 17.451], [4.02, 8.349, 20.373], [1.849, 0.48, 19.4], [3.368, 1.721, 16.828], [5.15, 4.447, 22.768], [5.15, 8.224, 24.156], [8.482, 6.536, 18.939], [4.351, 0.546, 20.15], [8.65, 2.976, 24.156], [8.597, 1.488, 20.336], [8.584, 4.603, 20.039], [5.15, 9.697, 22.769], [4.949, 4.606, 19.51], [2.895, 4.577, 19.278], [5.311, 6.437, 20.282], [10.402, 0.312, 23.056], [1.654, 9.698, 22.769], [3.4, 5.562, 23.055], [8.65, 4.448, 22.767], [7.198, 8.457, 20.775], [1.439, 2.996, 16.04], [7.21, 3.073, 20.474], [10.055, 5.769, 20.937], [2.725, 9.061, 17.479], [10.4, 1.68, 24.528], [1.649, 6.973, 22.571], [10.902, 5.041, 17.304], [5.92, 5.797, 16.516], [10.251, 3.122, 17.421], [10.658, 10.138, 16.305], [2.192, 8.062, 16.468], [0.529, 9.687, 14.891], [8.408, 8.906, 14.282], [9.976, 8.538, 14.479], [10.65, 6.095, 16.229], [0.827, 5.896, 14.945], [0.757, 0.223, 13.9], [1.389, 3.259, 18.828], [4.379, 5.473, 15.728], [7.029, 5.7, 20.975], [7.506, 7.933, 14.979], [4.825, 5.862, 13.994], [6.248, 1.059, 17.756], [1.883, 8.8, 15.116], [9.9, 1.453, 18.459], [3.791, 3.58, 15.086], [3.283, 7.031, 16.171], [2.197, 6.412, 18.957], [0.867, 7.447, 16.95], [3.354, 4.279, 17.238], [8.323, 10.326, 14.818], [5.41, 10.224, 17.939], [2.909, 3.079, 16.256], [3.336, 5.82, 21.014], [8.721, 3.895, 18.2]]}, "notes_on_the_results": {"note": "This is one small cell. Its step scatters from cell to cell by 0.6 to 1.2 V, depending on the layer, so only the mean of many is a prediction. A state's shares are as the DFT code divides it among the atoms, and another division would give other shares. In 30 of the 114 cells in the mean, cutting 3 bonds or fewer would part the two films. The other 84 have a mean shift of −0.62 ± 0.10 V."}, "run_times": ["melt and quench of 2 cells with the learned potential PET-MAD, 64 runs (172 atoms): 2,128 to 6,033 s each on 4 vCPUs (AMD EPYC, Intel Xeon).", "r²SCAN relaxation, 127 runs (172 atoms): 105 to 955 s each on 16 vCPUs (AMD EPYC, Intel Xeon).", "HSE06 single point, 3 runs (172 atoms): 422 to 523 s each on 16 vCPUs (AMD EPYC, Intel Xeon)."]}